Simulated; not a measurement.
{"material": "amorphous Si₄₆Al₃₇Y₁₇ oxynitride with 7% N", "family": "silicate, aluminate and oxynitride glasses", "design": {"Al": 37, "Mg": 0, "Sr": 0, "La": 0, "Y": 17, "Sc": 0, "Ta": 0, "Ti": 0, "nitrogen": 7}, "nominal_atomic_percent": {"Si": 17.22, "Al": 13.85, "Y": 6.36, "O": 58.19, "N": 4.38}, "method": "A learned potential (a NEP fitted to r²SCAN) cooled 16 melts of about 400 atoms from 3715 K at 7 K/ps in LAMMPS. Anions were kept from pairing in the melts, and any percentage of N in the name is of the anions. The densities and neighbours are the potential's, at 300 K, over the 16 that stayed amorphous. The mean coordination counts the anions around a cation, which lie within 2.4 Å of Al, 2.1 Å of Si and 3 Å of Y, or 0.1 Å more for nitrogen. The neighbours are counted in the same way. The rest are means over small cells, which the potential quenched faster. r²SCAN in the DFT code relaxed the atoms without spin, in a cell whose volume the potential had set, and HSE06 was run on the result. A gap lies between a cell's highest filled and lowest empty levels at Γ, so tail and defect states count. The formation energy is from the elements' crystals and O₂ and N₂ molecules, with no correction. The quench is many orders of magnitude faster than any real melt's, and the glass has no hydrogen or pores, so a deposited film may be denser or lighter. This composition may crystallise, unmix or lose nitrogen when it is really melted.", "check_against_measurements": {"summary": "This method's density was compared with 56 measurements on bulk silicate, aluminate and oxynitride glasses, of which 23 were new after the potential's last refit. It was 4% low on average and 11% low at worst, in the only glass with Ta, and a change between two glasses was off by 3.7% (root mean square). Only one glass had Ti, and every one with nitrogen also had Mg, Sr, Sc, Y or La. The number density is the same quantity over the known mean mass, so it has the same errors. No deposited film was compared, and nor was any gap, formation energy or coordination number.", "properties": {"density": {"bar": "met", "least_change_taken_as_resolved": "8%"}, "number density": {"bar": "met", "least_change_taken_as_resolved": "8%"}}}, "density_g_per_cm3": {"mean": 3.061, "standard_error": 0.013}, "atoms_per_nm3": {"mean": 76.298, "standard_error": 0.295}, "mean_coordination": {"mean": 4.53, "standard_error": 0.009}, "formation_energy_ev_per_atom": {"mean": -2.999, "standard_error": 0.011}, "r2scan_gap_ev": {"mean": 3.909, "standard_error": 0.195}, "hse06_gap_ev": {"mean": 4.856, "standard_error": 0.202}, "each_glass_density_g_per_cm3": [3.045, 3.143, 3.143, 3.111, 2.997, 2.981, 3.098, 3.023, 3.085, 3.006, 3.048, 3.038, 3.022, 3.084, 3.043, 3.101], "neighbours": {"Al": {"O": {"number": 3.891, "distance_angstrom": 1.801}, "N": {"number": 0.315, "distance_angstrom": 1.873}}, "Si": {"O": {"number": 3.538, "distance_angstrom": 1.637}, "N": {"number": 0.466, "distance_angstrom": 1.711}}, "Y": {"O": {"number": 6.324, "distance_angstrom": 2.389}, "N": {"number": 0.333, "distance_angstrom": 2.519}}}, "small_cells": {"asked": 6, "relaxed": 6, "with_hse06": 6, "whose_relaxation_ended_early": 0, "with_crystalline_order": 0}, "run_times": ["a learned potential's quench at 7 K/ps in LAMMPS, 4 melts to a run, 4 runs (398 to 403 atoms): 4,753 to 4,871 s each on 4 vCPUs (AMD EPYC).", "a learned potential's quench of 6 small cells in LAMMPS (80 atoms): 260 s on 4 vCPUs (AMD EPYC).", "r²SCAN relaxation, 6 runs (78 to 83 atoms): 19 to 54 s each on 16 vCPUs (AMD EPYC).", "r²SCAN single point, 6 runs (78 to 83 atoms): 6 to 11 s each on 16 vCPUs (AMD EPYC).", "HSE06 single point, 6 runs (78 to 83 atoms): 14 to 37 s each on 16 vCPUs (AMD EPYC, Intel Xeon)."]}